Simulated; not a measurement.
{"formula": "CsGdTe4", "space_group": "P4/nbm", "property": "band gap and magnetic moments under pressure", "method": {"name": "r²SCAN+rVV10, from cells of slightly less and more volume with the shape and atoms relaxed, at 0 K", "program": "dft", "known_error": "In our tests of r²SCAN on nine mostly stiff crystals without moments, the gap's dE/d ln V was on average 1.0 eV from the measured one and its dE/dP 7 meV per GPa, though a soft crystal's error per GPa can be many times that, and those tests say nothing of a magnet's slopes."}, "notes": ["The slopes leave out spin–orbit coupling, which can change them.", "The remaining notes are on the crystal's structure and ground state.", "r²SCAN+rVV10 can choose the wrong magnetic order, or give one to a crystal that really has none."], "caution": "Some of these results are doubtful; see the notes after them.", "values": {"gap_slope_with_pressure_meV_per_GPa": -26.2, "gap_slope_with_log_volume_eV": 0.77, "least_direct_gap_slope_with_log_volume_eV": 1.55, "log_moment_slope_with_log_volume": 0.01, "hydrostatic_bulk_modulus_GPa": 29.2}, "structure": {"origin_choice": 2, "cell": {"a": 6.879, "c": 9.424}, "sites": [["Cs", "2a", 0.25, 0.25, 0], ["Gd", "2b", 0.25, 0.25, 0.5], ["Te", "8m", 0.1061, 0.8939, 0.3048]], "relaxed_in": "r²SCAN+rVV10", "starting_structure": "a measured one from the Crystallography Open Database"}, "ground_state": {"method": "r²SCAN+rVV10", "program": "dft", "energy_above_hull_meV_per_atom": 0, "band_gap_eV": 0.48, "band_gap_with_spin_orbit_eV": 0.43, "magnetic_order": "antiferromagnetic"}, "notes_on_the_results": {"notes": ["With 2% less and more volume (steps of 0.02 in ln V), and the shape and atoms relaxed, in the same magnetic order, the pressure changes by +0.61 and −0.56 GPa, which is a bulk modulus of 29.2 GPa. Each 1% of volume changes a by 0.24% and c by 0.52%.", "The r²SCAN+rVV10 gap changes by −16 meV when squeezed and by +15 meV when stretched, so dE/d ln V is 0.77 eV and dE/dP is −26.2 meV per GPa.", "The least direct gap changes by −32 meV when squeezed and by +30 meV when stretched, so its dE/d ln V is 1.55 eV and its dE/dP is −52.9 meV per GPa.", "The integral of the spin density's size, which is 1.23 μB per atom, changes by −0.01% when squeezed and by +0.02% when stretched, so d ln m/d ln V is 0.01.", "A slope of under 1 eV in the volume is within the method's error, so even its sign is unsure.", "The remaining notes are on the crystal's structure and ground state.", "In r²SCAN+rVV10, a gap as narrow as this crystal's is often half the real one, or less."]}, "run_times": {"this_property": ["r²SCAN+rVV10 relaxation in a fixed cell, 6 runs (24 atoms, 54 k-points, spin-polarised): from 42 s (1 step) to 1.8 min (4 steps) on 16 vCPUs (AMD EPYC), summing to 7.6 min.", "r²SCAN+rVV10 single point with band energies, 3 runs (24 atoms, 54 k-points, spin-polarised): from 83 s (bands at 50 k-points) to 90 s (bands at 66 k-points) on 16 vCPUs (AMD EPYC), summing to 4.3 min.", "Together these used 3.2 vCPU-hours."]}}